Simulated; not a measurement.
{"formula": "MgV6O15", "space_group": "Cm", "property": "magnetic ground state among collinear orders", "method": {"name": "r²SCAN", "program": "dft", "known_error": "On oxides and halides that come out as metals without a U in our tests, it told rightly whether a magnet has a net moment or is an antiferromagnet in 25 of 44, and gave moments to 32 of 38 that have no magnetic order. Its competing phases and elements may have used any of our builds. Put on one zero, their energies agreed within 0.13 meV per atom in nine of ten, but about one magnetic run in fifty ended in another state."}, "notes": ["The moments are spins alone, and a site's is that within a sphere whose radius is about 0.4 of its atom's shortest bond.", "A label such as V1 counts that element's sites, in the structure's order.", "The polarisation is averaged over about 0.1 eV.", "Without a U, r²SCAN can turn an insulating oxide or halide with moments into a metal.", "r²SCAN can give a metal moments that are too large, or that the real one lacks, and can choose the wrong order."], "caution": "Some of these results are doubtful; see the notes after them.", "values": {"magnetic_order": "ferromagnetic", "kind_of_order_is_decided_in_this_method": false, "net_moment_μB_per_formula_unit": 2.0, "magnetisation_T": 0.091, "site_moments_μB": {"V1": 0.1, "V3": 0.38, "V2": 0.11, "V4": 0.15, "V5": 0.6, "V6": 0.29, "O15": -0.04, "O4": -0.03, "O7": -0.04, "O9": -0.05, "O11": -0.05, "O14": -0.05}, "spin_polarisation_at_fermi_level_percent": 100, "whole_band_gap_of_the_insulating_spin_eV": 2.46, "list_of_orders": [{"order": "parallel spins", "energy_meV_per_magnetic_atom": 0}, {"order": "spins opposed in none of the V5–V6 pairs at 3.13 Å, none of the V3–V6 pairs at 3.15 Å, all of the V3–V5 pairs at 5.85 Å and none at 6.07 Å", "energy_meV_per_magnetic_atom": 0.3}, {"order": "spins opposed in none of the V5–V6 pairs at 3.13 Å, none of the V3–V6 pairs at 3.15 Å, all of the V3–V5 pairs at 5.85 Å and all at 6.07 Å", "energy_meV_per_magnetic_atom": 2.8}]}, "structure": {"cell": {"a": 15.395, "b": 3.561, "c": 10.105, "beta": 111.85}, "sites": [["Mg", "2a", 0, 0, 0], ["V", "2a", 0.0908, 0, 0.7346], ["V", "2a", 0.27, 0, 0.0433], ["V", "2a", 0.3184, 0, 0.7409], ["V", "2a", 0.6357, 0, 0.516], ["V", "2a", 0.6848, 0, 0.2075], ["V", "2a", 0.8499, 0, 0.5049], ["O", "2a", 0.0868, 0, 0.8957], ["O", "2a", 0.162, 0, 0.5787], ["O", "2a", 0.2186, 0, 0.1994], ["O", "2a", 0.2465, 0, 0.857], ["O", "2a", 0.3422, 0, 0.5605], ["O", "2a", 0.3809, 0, 0.1083], ["O", "2a", 0.4235, 0, 0.8726], ["O", "2a", 0.534, 0, 0.4017], ["O", "2a", 0.5685, 0, 0.1188], ["O", "2a", 0.6129, 0, 0.7004], ["O", "2a", 0.7076, 0, 0.4059], ["O", "2a", 0.736, 0, 0.0558], ["O", "2a", 0.7981, 0, 0.6965], ["O", "2a", 0.8578, 0, 0.3533], ["O", "2a", 0.977, 0, 0.6265]], "relaxed_in": "r²SCAN", "starting_structure": "a calculated one from the Materials Project"}, "ground_state": {"method": "r²SCAN", "program": "dft", "energy_above_hull_meV_per_atom": 50}, "notes_on_the_results": {"notes": ["By their coarse meshes of k-points, the list's energies can be several meV off.", "The crystal's relaxation moved far from the starting structure.", "The crystal's relaxation began in space group P1 with 22 atoms in the primitive cell, and ended within 0.03 Å of the higher symmetry of space group Cm.", "The magnetic order is undecided, since the lowest states are too close to rank with confidence. One of them has opposed spins and no net moment, and the values are for another. The pairs that O bridges at over 140° are V–O–V at 3.56 Å (142 to 152°).", "This is the lowest state found from 23 collinear starts. The list's distances and energies, per magnetic atom, are from rougher runs with fewer k-points, on the structure relaxed from parallel spins. With the two compared states relaxed and with the full k-points, the best other state lies 0.3 meV per magnetic atom higher. The list leaves out further states, from +4.5 up. The atoms that count as magnetic here are 1/3 of the V.", "The ground state's Fermi level lies about 0.9 eV above a gap of about 1.3 eV, with 2 electrons between them for every 22 atoms. It is a half-metal, with its gap in the minority spin."]}}